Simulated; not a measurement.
{"formula": "Be2TeSe", "space_group": "I-42d", "property": "Bader charges", "method": {"name": "r²SCAN, with Bader's analysis of the density", "program": "our DFT code", "known_error": "In our tests on over 100 crystals, our DFT code's and VASP's mean charges of an element differed by 0.01 e in the median, and by about 0.3 e at most, in perchlorates, where our DFT code's match a calculation with all the electrons."}, "notes": ["A Bader charge is not an oxidation state: in a salt it's usually smaller, and in an alloy it also counts how the atoms share the space.", "Our own script averages the atoms' charges, and gives any maximum of the density on a bond between two like atoms of a non-metal or metalloid to those atoms.", "The values leave out spin–orbit coupling.", "The remaining notes are on the crystal's structure and ground state.", "The gap in r²SCAN is typically 20 to 30% too narrow, by our tests.", "With spin–orbit coupling a gap in r²SCAN is usually too narrow, so it needn't be nearer the real one than the gap without."], "values": {"mean_charges_e": {"Be": 1.6, "Te": -1.53, "Se": -1.66}, "mean_basin_volumes_Å3": {"Be": 2.7, "Te": 40.1, "Se": 33.8}}, "structure": {"cell": {"a": 5.412, "c": 10.811}, "sites": [["Be", "8d", 0.2779, 0.25, 0.125], ["Te", "4a", 0, 0, 0], ["Se", "4b", 0, 0, 0.5]], "relaxed_in": "r²SCAN", "starting_structure": "a calculated one from the Alexandria database"}, "ground_state": {"method": "r²SCAN", "program": "our DFT code", "energy_above_hull_meV_per_atom": 28, "magnetic_order": "none"}, "run_times": {"this_property": ["Our DFT code, r²SCAN single point with Bader charges (8 atoms, 245 k-points): 13 s on 4 vCPUs (AMD EPYC)."]}}